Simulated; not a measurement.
{"property": "formation energy and charge levels of a defect in a 2D semiconductor or insulator", "host": "monolayer WS₂ (2H)", "formula": "WS2", "defect": "Au on a site of S", "symbol": "Au_S", "series": ["Atoms on a site of S, in monolayer WS₂, with what is put in changing", "Monolayers with Au on the site of an anion, with the host changing", "Au_S in monolayer WS₂, with the biaxial strain changing"], "method": "Plane-wave PAW DFT in our DFT code, on a free-standing monolayer that repeats only in its plane, with no symmetry and no vibrations. r²SCAN+rVV10 made 56 rough relaxations in a cell of 48 sites at one k-point, from different sites, remade bonds, random moves and net spins, and from the lowest neutral shapes among 120 relaxations in the learned potential PET-MAD and in another. r²SCAN+rVV10 relaxed the lowest few at each charge in the main cell of 108 sites at Γ, and HSE06, which has no dispersion here, relaxed the lowest few of those, and each charge's shape at the next. r²SCAN+rVV10 also tried HSE06's lowest. rev-vdW-DF2 relaxed only r²SCAN+rVV10's lowest, or failing that HSE06's. Each of these three functionals has its own lattice, which is held. Forces were brought under 0.025 eV/Å. The charges from −2 to +2 were tried. The screened hybrid is a single point on HSE06's structure. It is r²SCAN with a share of exact exchange that follows the sheet's calculated screening, from 7% at short range to 100% at long range. Spin–orbit coupling is only in the values that name it, which are single points with any moment along the normal. Each listed charge's lowest state in the main cell was tested by our DFT code's search for lower electronic states. A charged cell is corrected to a lone defect by our own form of the dielectric-slab correction (after Komsa and others, Phys. Rev. X 4, 031044), with r²SCAN+rVV10's static polarisabilities and the far atoms' potentials.", "lab_check_and_known_error": "This kind missed its lab check for levels, sites and ionisation energies, and passed it for the type of doping. The levels were measured by tunnelling in Mo and W dichalcogenides on substrates, while these sheets are free, and are themselves uncertain by 0.1 to 0.35 eV. With spin–orbit shifts added, HSE06's one-electron levels missed 21 measured depths by 0.30 eV on average (14% of the gap, against a mark of 10%), mostly by being shallower, and ordered 87% of clearly different pairs rightly. Its charge transition levels missed 12 by 0.29 eV (15%), the screened hybrid's by 0.27 (14%), and both ordered only 55% rightly. HSE06 had the measured type of doping in 24 of 26 cases, and the site, shape or spin in 10 of 14, some of them measured on thicker crystals, and two hosts' ionisation energies missed by 3% on average. Before doubtful measurements were set aside those were 25 of 29, 10 of 15 and, for three hosts, 6%. No formation energy was checked against a measurement. In r²SCAN+rVV10, and mostly in Mo and W dichalcogenides, a cell about twice as large moved formation energies and levels by 0.02 eV on average (under 1% of the mean energy or gap), though a shallow carrier's can move by 0.2. In that functional VASP repeated 49 formation energies to 0.02 eV on average (0.7% of their mean size), and 99 levels to under 0.01 eV (0.3% of the gap). In 59 cases from across this kind, a search with three times the starts found an HSE06 state that was over 0.1 eV lower (4% of a typical gap) at 10 of 195 charges, by up to 0.85 eV, though at none in a Mo or W dichalcogenide.", "definitions": "A defect counts as named while its guests stay near their sites and no other atom leaves its own by most of a bond. Other defects of the same atoms, such as swaps, weren't searched in full. Charge transition levels are thermodynamic, between the lowest shapes and spins found at each charge, and include the weakly screened energy of charging a sheet in vacuum. Of the band gaps, only the screened hybrid's and G₀W₀'s have that energy too, so a level just beyond another method's edge (a negative depth) can be inside a free sheet's gap. The screened hybrid's depths can be a few tenths of an eV too large, as its gap is mostly wider than G₀W₀'s and lacks spin–orbit coupling. A substrate or a dielectric would narrow the gap, and make donors and acceptors shallower. A carrier spreads over the cell if its mean weight on the outer half of the atoms is over 60% of that on all. A charge that is only such a carrier isn't counted, and a method that doesn't hold a charge has no value for its levels. A defect that is positive at mid-gap acts as a donor, and one that is negative as an acceptor, while a neutral one may still be a deep trap. There two charges are given where a level lies within 0.1 eV, and a neutral defect's spread carrier counts as given up. The screening length is 2π times the in-plane polarisability. One-electron levels are Kohn–Sham eigenvalues above that method's valence band, aligned by the far atoms with no charge correction. They're among the ten bands on either side of the last filled one, less those that spread over the cell. Without spin or spin–orbit coupling each holds two electrons. HSE06's solid reservoirs have r²SCAN+rVV10's cells, which are scaled to its own minimum unless they hold layers, chains or molecules. In a limit that is rich in one of the host's elements, the monolayer sets the other's, and no further compound is considered. A method in which the monolayer is unstable against its elements has no such limits. Heights count from the bent sheet, and nearest atoms are in Å from the defect's middle, with z along the normal. Moments are Hirshfeld's. A small v is a vacancy.", "notes": ["At the charge +2, r²SCAN+rVV10 didn't hold a further hole at the defect.", "In r²SCAN+rVV10 the level to the charge -2 lies well inside the conduction band, and isn't listed."], "host_values": {"lattice_constants_Å": {"HSE06": [3.159], "r²SCAN+rVV10": [3.17], "rev-vdW-DF2": [3.173]}, "bonds_in_HSE06_Å": {"W–S": [2.4]}, "band_gap_eV": {"HSE06": 2.36, "screened hybrid": 2.93, "r²SCAN+rVV10": 1.97, "rev-vdW-DF2": 1.86, "r²SCAN+rVV10 with spin–orbit coupling": 1.71, "G₀W₀ from r²SCAN, on HSE06's structure": 2.7}, "valence_band_from_the_vacuum_eV": {"HSE06": -6.11, "screened hybrid": -6.43, "r²SCAN+rVV10": -5.95, "rev-vdW-DF2": -5.93, "r²SCAN+rVV10 with spin–orbit coupling": -5.72}, "static_screening_length_in_r²SCAN+rVV10_Å": 37.7, "formation_energy_eV_per_formula_unit": {"HSE06": -2.74, "r²SCAN+rVV10": -2.55, "rev-vdW-DF2": -2.49}}, "formation_energy_when_neutral_eV": {"from fcc Au and α-S": {"HSE06": 3.8, "r²SCAN+rVV10": 3.95, "rev-vdW-DF2": 3.69}, "on the two limits": "They are lower bounds, since a guest's own compounds with the host's elements may form first, which can raise them by several eV.", "W-rich, with Au from fcc Au": {"HSE06": 2.43, "r²SCAN+rVV10": 2.67, "rev-vdW-DF2": 2.44}, "S-rich, with Au from fcc Au": {"HSE06": 3.8, "r²SCAN+rVV10": 3.95, "rev-vdW-DF2": 3.69}}, "charge_with_the_Fermi_level_at_mid_gap": {"HSE06": "0", "screened hybrid": "0", "r²SCAN+rVV10": "0", "rev-vdW-DF2": "0"}, "charges_stable_within_the_gap": {"HSE06": [1, 0, -1], "screened hybrid": [1, 0, -1]}, "charge_transition_levels": [{"transition": "(+1/0)", "from_the_vacuum_eV": {"HSE06": -5.11, "screened hybrid": -5.13, "r²SCAN+rVV10": -5.13, "rev-vdW-DF2": -5.19, "r²SCAN+rVV10 with spin–orbit coupling": -5.14}, "above_the_valence_band_eV": {"HSE06": 1.01, "screened hybrid": 1.31, "r²SCAN+rVV10": 0.82, "rev-vdW-DF2": 0.74, "r²SCAN+rVV10 with spin–orbit coupling": 0.58}, "below_the_conduction_band_eV": {"HSE06": 1.36, "screened hybrid": 1.62, "r²SCAN+rVV10": 1.15, "rev-vdW-DF2": 1.12, "r²SCAN+rVV10 with spin–orbit coupling": 1.13}}, {"transition": "(0/-1)", "from_the_vacuum_eV": {"HSE06": -4.05, "screened hybrid": -4.06, "r²SCAN+rVV10": -4.08, "rev-vdW-DF2": -4.13, "r²SCAN+rVV10 with spin–orbit coupling": -4.09}, "above_the_valence_band_eV": {"HSE06": 2.06, "screened hybrid": 2.37, "r²SCAN+rVV10": 1.87, "rev-vdW-DF2": 1.8, "r²SCAN+rVV10 with spin–orbit coupling": 1.63}, "below_the_conduction_band_eV": {"HSE06": 0.3, "screened hybrid": 0.56, "r²SCAN+rVV10": 0.1, "rev-vdW-DF2": 0.06, "r²SCAN+rVV10 with spin–orbit coupling": 0.08}}], "agreement_of_the_methods": "HSE06, r²SCAN+rVV10 and rev-vdW-DF2 agree on the sign of the formation energy from the elements, and span 0.26 eV, or 7% of the largest. HSE06, screened hybrid, r²SCAN+rVV10 and rev-vdW-DF2 agree on its charge at mid-gap. From the vacuum, the 4 functionals' (+1/0) levels span 0.08 eV, or 3% of HSE06's gap. From the vacuum, the 4 functionals' (0/-1) levels span 0.08 eV, or 3% of HSE06's gap.", "states": [{"charge": 1, "method": "HSE06", "net_spin_μB": 0, "structure": "One Au lies 0.47 Å outwards from a site of S, with 3 W at 2.74 Å.", "Bader_charges_e": ["Au -0.16"], "one_electron_levels_in_the_gap_eV": {"HSE06": ["1.62 (×2): empty, 58% on W, 29% on S, 12% on Au", "2.22: empty, 45% on Au, 32% on W, 23% on S"], "r²SCAN+rVV10 with spin–orbit coupling": ["0.94 (×2): empty", "0.99 (×2): empty", "1.52 (×2): empty"]}, "charge_correction_eV": 0.84, "nearest_atoms": ["Au 0.00 0.00 2.02", "W 0.00 -1.83 -0.02", "W -1.58 0.91 -0.02", "W 1.58 0.91 -0.02", "S 0.00 0.00 -1.54", "S 1.57 -2.72 1.55", "S 3.14 0.00 1.55", "S 1.57 2.72 1.55", "S -3.14 0.00 1.55", "S -1.57 -2.72 1.55", "S -1.57 2.72 1.55"]}, {"charge": 0, "method": "HSE06", "net_spin_μB": 1, "structure": "One Au lies 0.45 Å outwards from a site of S, with 3 W at 2.71, 2.73 and 2.78 Å.", "largest_moments_μB": ["W 0.40", "W 0.20", "Au 0.12", "W 0.06"], "Bader_charges_e": ["Au -0.21"], "one_electron_levels_in_the_gap_eV": {"HSE06": ["1.13: up, filled, 58% on W, 29% on S, 13% on Au", "1.91: up, empty, 60% on W, 28% on S, 12% on Au", "2.03: down, empty, 60% on W, 28% on S, 12% on Au", "2.06: down, empty, 58% on W, 30% on S, 12% on Au"], "r²SCAN+rVV10 with spin–orbit coupling": ["0.94: filled", "1.26: empty", "1.33: empty", "1.38: empty", "1.70: empty"]}, "nearest_atoms": ["Au 0.00 0.00 1.99", "W -0.03 -1.83 0.00", "W -1.63 0.86 -0.02", "W 1.63 0.90 -0.06", "S 0.00 -0.01 -1.54", "S 1.56 -2.72 1.55", "S -1.58 2.68 1.55", "S 1.58 2.69 1.54", "S -1.60 -2.73 1.56", "S 3.15 -0.01 1.54", "S -3.18 -0.04 1.56"]}, {"charge": -1, "method": "HSE06", "net_spin_μB": 2, "structure": "One Au lies 0.42 Å outwards from a site of S, with 3 W at 2.74 Å.", "largest_moments_μB": ["W 0.46", "W 0.45", "W 0.45", "Au 0.23"], "Bader_charges_e": ["Au -0.27"], "one_electron_levels_in_the_gap_eV": {"HSE06": ["1.42 (×2): up, filled, 59% on W, 28% on S, 13% on Au", "0.04: down, filled, 57% on W, 42% on S"], "r²SCAN+rVV10 with spin–orbit coupling": ["1.21: filled", "1.24: filled", "1.65: empty", "1.69: empty"]}, "charge_correction_eV": 0.75, "nearest_atoms": ["Au 0.00 0.00 1.97", "W 0.00 -1.87 -0.03", "W -1.62 0.94 -0.03", "W 1.62 0.94 -0.03", "S 0.00 0.00 -1.52", "S 1.57 -2.73 1.56", "S -3.15 0.00 1.56", "S -1.58 2.73 1.56", "S 3.15 0.00 1.56", "S -1.58 -2.73 1.56", "S 1.58 2.73 1.56"], "next_states_found": [{"higher_by_eV": {"HSE06": 0.11}, "net_spin_μB": 0, "structure": "One Au lies 0.42 Å outwards from a site of S, with 3 W at 2.71, 2.74 and 2.77 Å. Its moments are opposed (a broken-symmetry state), so this isn't a true gap between multiplets."}]}], "run_times": ["r²SCAN+rVV10 single point in our DFT code (48 atoms): 13 s on 4 vCPUs (AMD EPYC).", "r²SCAN+rVV10 rough relaxations of the search, up to eight in turn, in our DFT code, 14 runs (48 atoms): 44 to 3,071 s each on 4 vCPUs (AMD EPYC, Intel Xeon).", "relaxations with a learned potential, and not DFT (48 atoms): 5 s on one shared H100.", "relaxations with the learned potential PET-MAD, and not DFT (48 atoms): 60 s on 16 vCPUs (Intel Xeon).", "r²SCAN+rVV10 single point in our DFT code, 5 runs (108 atoms): 21 to 84 s each on 16 vCPUs (AMD EPYC).", "r²SCAN+rVV10 relaxation in our DFT code, 7 runs (108 atoms): 49 to 136 s each on 16 vCPUs (AMD EPYC).", "HSE06 single point in our DFT code (108 atoms): 15 s on one H200.", "HSE06 relaxation in our DFT code, 5 runs (108 atoms): 73 to 456 s each on 16 vCPUs (AMD EPYC, Intel Xeon).", "HSE06 search for a lower electronic state in our DFT code, 3 runs (108 atoms): 32 to 39 s each on one H200.", "r²SCAN+rVV10 search for a lower electronic state in our DFT code, 4 runs (108 atoms): 258 to 469 s each on 16 vCPUs (AMD EPYC, Intel Xeon).", "screened hybrid single point in our DFT code (108 atoms): 20 s on one H200.", "screened hybrid single point with a search for a lower electronic state in our DFT code, 3 runs (108 atoms): 38 to 73 s each on one H200.", "rev-vdW-DF2 single point in our DFT code (108 atoms): 19 s on 16 vCPUs (AMD EPYC).", "rev-vdW-DF2 relaxation with a search for a lower electronic state in our DFT code, 3 runs (108 atoms): 67 to 227 s each on 16 vCPUs (AMD EPYC).", "r²SCAN+rVV10 spin–orbit single point in our DFT code (108 atoms): 9 s on one H200.", "r²SCAN+rVV10 spin–orbit single point with a search for a lower electronic state in our DFT code, 3 runs (108 atoms): 17 to 37 s each on one H200."]}